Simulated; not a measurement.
{"material": "Cd₀.₁₂₅Zn₀.₈₇₅O/Mg₀.₁₈₇₅Cd₀.₁₂₅Zn₀.₆₈₇₅O on Cd₀.₁₂₅Zn₀.₈₇₅O(0001)", "family": "junctions of wurtzite nitrides and oxides", "design": {"substrate": "Cd0.125Zn0.875O", "face": "0001", "first": "Cd0.125Zn0.875O", "second": "Mg0.1875Cd0.125Zn0.6875O"}, "junction": "Cd₀.₁₂₅Zn₀.₈₇₅O/Mg₀.₁₈₇₅Cd₀.₁₂₅Zn₀.₆₈₇₅O on Cd₀.₁₂₅Zn₀.₈₇₅O(0001)", "substrate": "Cd0.125Zn0.875O", "face": "0001", "method": "VASP. Each layer is strained to the substrate's lattice and relaxed in r²SCAN+rVV10. Its band edges are HSE06's, plus the shift that spin–orbit coupling gives the valence edge in r²SCAN. A superlattice of the two, relaxed in r²SCAN, lines them up. An alloy's conduction edge is the centre of its lowest unfolded valley.", "check_against_measurements": {"summary": "Against ten measured wurtzite junctions, all with GaN or ZnO as one side, changes in the barrier for holes were worse than predicting none. That comes from ScAlN on GaN, which missed a second-hand value (Jin et al., 2020, as quoted by Lonergan et al., 2026) by 0.79 eV. Our DFT code gives the same barrier within 0.01, and the cause is unchecked. Scandium was left out of these rules after that was seen. The other nine missed by 0.07 on average, where their measured barriers average only 0.11 and none is over 0.25, so they miss the bar too. Of four barriers for electrons, two came out at about half the measured value, and one at over twice it. Larger barriers are unchecked, and the gaps weren't scored.", "properties": {"barrier for electrons": {"bar": "missed, with only four measured junctions against the six needed, which were 0.18 eV off on barriers that average 0.33", "least_change_taken_as_resolved": "0.35 eV"}, "barrier for holes": {"bar": "missed, with an error in a change of 0.25 eV, or 0.09 without one junction with scandium, where predicting no change has 0.17 and the bar is half of that", "least_change_taken_as_resolved": "0.35 eV"}}, "failed": {"barrier for holes, counting one junction with scandium, which was then left out of the family": "an error in a change of 0.25 eV, against a bar of 0.09 and 0.17 for predicting no change"}}, "limits": "The atoms are at rest and the interfaces abrupt. Each layer is taken as coherent and uniform, whether or not it could be grown so. This method's gaps are mostly too small, by up to about 0.3 eV in cubic III–V compounds, 0.5 in cubic II–VI ones and 0.9 in ZnO, so it can close a narrow gap that is really open. On this polar face the layers' polarisation gives them fields. The barriers are the steps at the interfaces, without those. An alloy's small cell can split its top valence bands without any strain, which lifts its valence edge. The small cell also mixes the valleys, so the conduction edge can lie 0.3 eV above the cell's lowest level, and is then uncertain by about 0.1. The line-up is the mean over two cuts of the alloy's cell, of which the first is shown.", "definition": "A barrier is the step in energy that a carrier meets in passing from the first layer into the second, as the mean of the superlattice's two interfaces. For electrons it is the second layer's conduction edge less the first's, and for holes the first layer's valence edge less the second's.", "barriers_eV": {"HSE06": {"electrons": 0.191, "holes": 0.143}, "HSE06 with spin–orbit coupling": {"electrons": 0.191, "holes": 0.158}}, "alignment_as_calculated": "of type I, with both carriers in the first layer, though its smaller barrier is near enough to zero for the method's error to change the type", "fields_along_0001_in_the_superlattices_layers_MV_per_cm": [1.5, 1.4], "first_layer": {"material": "Cd0.125Zn0.875O", "cell": "one special quasirandom structure of 32 atoms", "unstrained_a_by_Vegards_law_A": 3.274, "mean_strain_in_plane_percent": 0.0, "strain_along_growth_axis_percent": -0.25, "mean_tensile_stress_in_plane_GPa": -0.2, "mean_bond_lengths_A": {"Cd–O": 2.16, "Zn–O": 1.976}, "band_gap_eV": {"HSE06": 2.159, "HSE06 with spin–orbit coupling": 2.14}, "HSE06_valleys_above_conduction_edge_eV": {"Γ": [0.0], "U": [4.79, 4.77, 4.79], "M": [5.18, 5.18, 5.18], "K": [6.72]}, "r2SCAN_splitting_of_top_two_valence_bands_by_strain_and_the_cells_low_symmetry_eV": 0.034, "structure_before_relaxing": {"cell_A": [[6.548, 0.0, 0.0], [-3.274, 5.671, 0.0], [0.0, 0.0, 10.582]], "symbols": ["Cd", "O", "Zn", "O", "Zn", "O", "Zn", "O", "Zn", "O", "Cd", "O", "Zn", "O", "Zn", "O", "Zn", "O", "Zn", "O", "Zn", "O", "Zn", "O", "Zn", "O", "Zn", "O", "Zn", "O", "Zn", "O"], "positions_A": [[-0.0, 1.89, 1.323], [-0.0, 1.89, 3.307], [1.637, 0.945, 3.968], [1.637, 0.945, 0.661], [-0.0, 1.89, 6.614], [-0.0, 1.89, 8.598], [1.637, 0.945, 9.259], [1.637, 0.945, 5.952], [-1.637, 4.726, 1.323], [-1.637, 4.726, 3.307], [-0.0, 3.78, 3.968], [-0.0, 3.78, 0.661], [-1.637, 4.726, 6.614], [-1.637, 4.726, 8.598], [-0.0, 3.78, 9.259], [-0.0, 3.78, 5.952], [3.274, 1.89, 1.323], [3.274, 1.89, 3.307], [4.911, 0.945, 3.968], [4.911, 0.945, 0.661], [3.274, 1.89, 6.614], [3.274, 1.89, 8.598], [4.911, 0.945, 9.259], [4.911, 0.945, 5.952], [1.637, 4.726, 1.323], [1.637, 4.726, 3.307], [3.274, 3.78, 3.968], [3.274, 3.78, 0.661], [1.637, 4.726, 6.614], [1.637, 4.726, 8.598], [3.274, 3.78, 9.259], [3.274, 3.78, 5.952]]}, "structure_after_relaxing": {"cell_A": [[6.548, 0.0, 0.0], [-3.274, 5.671, 0.0], [0.0, 0.0, 10.556]], "symbols": ["Cd", "O", "Zn", "O", "Zn", "O", "Zn", "O", "Zn", "O", "Cd", "O", "Zn", "O", "Zn", "O", "Zn", "O", "Zn", "O", "Zn", "O", "Zn", "O", "Zn", "O", "Zn", "O", "Zn", "O", "Zn", "O"], "positions_A": [[-0.0, 1.883, 1.307], [-0.0, 1.782, 3.478], [1.661, 0.929, 3.992], [1.769, 0.899, 0.576], [0.0, 1.838, 6.625], [-0.0, 1.871, 8.618], [1.667, 0.946, 9.175], [1.646, 0.92, 5.981], [-1.646, 4.739, 1.236], [-1.754, 4.806, 3.21], [0.0, 3.856, 4.036], [-0.0, 3.913, 0.576], [-1.679, 4.718, 6.637], [-1.666, 4.721, 8.603], [-0.0, 3.791, 9.151], [0.0, 3.769, 6.213], [3.274, 1.889, 1.329], [3.274, 1.888, 3.33], [4.887, 0.929, 3.992], [4.779, 0.899, 0.576], [3.274, 1.896, 6.567], [3.274, 1.912, 8.538], [4.881, 0.946, 9.175], [4.902, 0.92, 5.981], [1.646, 4.739, 1.236], [1.754, 4.806, 3.21], [3.274, 3.79, 3.917], [3.274, 3.76, 0.669], [1.679, 4.718, 6.637], [1.666, 4.721, 8.603], [3.274, 3.763, 9.246], [3.274, 3.777, 5.913]]}}, "second_layer": {"material": "Mg0.1875Cd0.125Zn0.6875O", "cell": "one special quasirandom structure of 32 atoms", "unstrained_a_by_Vegards_law_A": 3.275, "mean_strain_in_plane_percent": -0.03, "strain_along_growth_axis_percent": -0.2, "mean_tensile_stress_in_plane_GPa": -0.2, "mean_bond_lengths_A": {"Cd–O": 2.157, "Mg–O": 1.966, "Zn–O": 1.98}, "band_gap_eV": {"HSE06": 2.494, "HSE06 with spin–orbit coupling": 2.489}, "HSE06_valleys_above_conduction_edge_eV": {"Γ": [0.0], "U": [4.63, 4.53, 4.54], "M": [5.1, 5.02, 5.01], "K": [6.2]}, "r2SCAN_splitting_of_top_two_valence_bands_by_strain_and_the_cells_low_symmetry_eV": 0.046, "structure_before_relaxing": {"cell_A": [[6.548, 0.0, 0.0], [-3.274, 5.671, 0.0], [0.0, 0.0, 10.578]], "symbols": ["Zn", "O", "Mg", "O", "Zn", "O", "Zn", "O", "Mg", "O", "Zn", "O", "Zn", "O", "Zn", "O", "Zn", "O", "Cd", "O", "Zn", "O", "Zn", "O", "Zn", "O", "Cd", "O", "Zn", "O", "Mg", "O"], "positions_A": [[-0.0, 1.89, 1.322], [-0.0, 1.89, 3.306], [1.637, 0.945, 3.967], [1.637, 0.945, 0.661], [-0.0, 1.89, 6.611], [-0.0, 1.89, 8.595], [1.637, 0.945, 9.256], [1.637, 0.945, 5.95], [-1.637, 4.726, 1.322], [-1.637, 4.726, 3.306], [-0.0, 3.78, 3.967], [-0.0, 3.78, 0.661], [-1.637, 4.726, 6.611], [-1.637, 4.726, 8.595], [-0.0, 3.78, 9.256], [-0.0, 3.78, 5.95], [3.274, 1.89, 1.322], [3.274, 1.89, 3.306], [4.911, 0.945, 3.967], [4.911, 0.945, 0.661], [3.274, 1.89, 6.611], [3.274, 1.89, 8.595], [4.911, 0.945, 9.256], [4.911, 0.945, 5.95], [1.637, 4.726, 1.322], [1.637, 4.726, 3.306], [3.274, 3.78, 3.967], [3.274, 3.78, 0.661], [1.637, 4.726, 6.611], [1.637, 4.726, 8.595], [3.274, 3.78, 9.256], [3.274, 3.78, 5.95]]}, "structure_after_relaxing": {"cell_A": [[6.548, 0.0, 0.0], [-3.274, 5.671, 0.0], [0.0, 0.0, 10.554]], "symbols": ["Zn", "O", "Mg", "O", "Zn", "O", "Zn", "O", "Mg", "O", "Zn", "O", "Zn", "O", "Zn", "O", "Zn", "O", "Cd", "O", "Zn", "O", "Zn", "O", "Zn", "O", "Cd", "O", "Zn", "O", "Mg", "O"], "positions_A": [[0.026, 1.91, 1.274], [0.116, 1.946, 3.254], [1.64, 0.947, 3.929], [1.628, 0.933, 0.645], [0.027, 1.899, 6.62], [0.013, 1.893, 8.593], [1.633, 0.942, 9.238], [1.639, 0.945, 5.926], [-1.615, 4.735, 1.269], [-1.547, 4.801, 3.24], [-0.026, 3.779, 3.921], [-0.018, 3.777, 0.631], [-1.602, 4.751, 6.63], [-1.624, 4.735, 8.603], [-0.005, 3.776, 9.223], [-0.005, 3.778, 5.937], [3.268, 1.91, 1.194], [3.146, 1.831, 3.143], [4.904, 0.94, 3.969], [4.935, 0.958, 0.652], [3.239, 1.851, 6.692], [3.268, 1.888, 8.66], [4.92, 0.948, 9.218], [4.904, 0.939, 6.161], [1.645, 4.704, 1.184], [1.516, 4.641, 3.134], [3.271, 3.779, 4.023], [3.314, 3.804, 0.61], [1.587, 4.711, 6.686], [1.633, 4.719, 8.656], [3.289, 3.788, 9.187], [3.266, 3.774, 6.214]]}}, "superlattice_before_relaxing": {"cell_A": [[6.548, 0.0, 0.0], [-3.274, 5.671, 0.0], [0.0, 0.0, 31.665]], "symbols": ["Cd", "O", "Zn", "O", "Zn", "O", "Zn", "O", "Zn", "O", "Cd", "O", "Zn", "O", "Zn", "O", "Zn", "O", "Zn", "O", "Zn", "O", "Zn", "O", "Zn", "O", "Zn", "O", "Zn", "O", "Zn", "O", "Cd", "O", "Zn", "O", "Zn", "O", "Cd", "O", "Zn", "O", "Zn", "O", "Zn", "O", "Zn", "O", "Zn", "O", "Mg", "O", "Zn", "O", "Zn", "O", "Mg", "O", "Zn", "O", "Zn", "O", "Zn", "O", "Zn", "O", "Cd", "O", "Zn", "O", "Zn", "O", "Zn", "O", "Cd", "O", "Zn", "O", "Mg", "O", "Zn", "O", "Mg", "O", "Mg", "O", "Zn", "O", "Zn", "O", "Cd", "O", "Zn", "O", "Cd", "O"], "positions_A": [[-0.0, 1.883, 1.307], [-0.0, 1.782, 3.478], [1.661, 0.929, 3.992], [1.769, 0.899, 0.576], [0.0, 1.838, 6.625], [-0.0, 1.871, 8.618], [1.667, 0.946, 9.175], [1.646, 0.92, 5.981], [-1.646, 4.739, 1.236], [-1.754, 4.806, 3.21], [0.0, 3.856, 4.036], [0.0, 3.913, 0.576], [-1.679, 4.718, 6.637], [-1.666, 4.721, 8.603], [-0.0, 3.791, 9.151], [0.0, 3.769, 6.213], [3.274, 1.889, 1.329], [3.274, 1.888, 3.33], [4.887, 0.929, 3.992], [4.779, 0.899, 0.576], [3.274, 1.896, 6.567], [3.274, 1.912, 8.538], [4.881, 0.946, 9.175], [4.902, 0.92, 5.981], [1.646, 4.739, 1.236], [1.754, 4.806, 3.21], [3.274, 3.79, 3.917], [3.274, 3.76, 0.669], [1.679, 4.718, 6.637], [1.666, 4.721, 8.603], [3.274, 3.763, 9.246], [3.274, 3.777, 5.913], [-0.0, 1.883, 11.863], [-0.0, 1.782, 14.034], [1.661, 0.929, 14.548], [1.769, 0.899, 11.131], [-1.646, 4.739, 11.792], [-1.754, 4.806, 13.766], [0.0, 3.856, 14.592], [0.0, 3.913, 11.131], [3.274, 1.889, 11.884], [3.274, 1.888, 13.886], [4.887, 0.929, 14.548], [4.779, 0.899, 11.131], [1.646, 4.739, 11.792], [1.754, 4.806, 13.766], [3.274, 3.79, 14.473], [3.274, 3.76, 11.225], [0.026, 1.91, 17.107], [0.116, 1.946, 19.088], [1.64, 0.947, 19.763], [1.628, 0.933, 16.478], [0.027, 1.899, 22.454], [0.013, 1.893, 24.426], [1.633, 0.942, 25.072], [1.639, 0.945, 21.759], [-1.615, 4.735, 17.102], [-1.547, 4.801, 19.074], [-0.026, 3.779, 19.754], [-0.018, 3.777, 16.465], [-1.602, 4.751, 22.464], [-1.624, 4.735, 24.437], [-0.005, 3.776, 25.056], [-0.005, 3.778, 21.771], [3.268, 1.91, 17.027], [3.146, 1.831, 18.977], [4.904, 0.94, 19.802], [4.935, 0.958, 16.486], [3.239, 1.851, 22.526], [3.268, 1.888, 24.493], [4.92, 0.948, 25.051], [4.904, 0.939, 21.995], [1.645, 4.704, 17.017], [1.516, 4.641, 18.967], [3.271, 3.779, 19.856], [3.314, 3.804, 16.444], [1.587, 4.711, 22.519], [1.633, 4.719, 24.489], [3.289, 3.788, 25.02], [3.266, 3.774, 22.047], [0.026, 1.91, 27.662], [0.116, 1.946, 29.642], [1.64, 0.947, 30.317], [1.628, 0.933, 27.033], [-1.615, 4.735, 27.657], [-1.547, 4.801, 29.628], [-0.026, 3.779, 30.309], [-0.018, 3.777, 27.019], [3.268, 1.91, 27.582], [3.146, 1.831, 29.531], [4.904, 0.94, 30.356], [4.935, 0.958, 27.04], [1.645, 4.704, 27.571], [1.516, 4.641, 29.522], [3.271, 3.779, 30.411], [3.314, 3.804, 26.998]]}, "superlattice_after_relaxing": {"cell_A": [[6.548, 0.0, 0.0], [-3.274, 5.671, 0.0], [0.0, 0.0, 31.665]], "symbols": ["Cd", "O", "Zn", "O", "Zn", "O", "Zn", "O", "Zn", "O", "Cd", "O", "Zn", "O", "Zn", "O", "Zn", "O", "Zn", "O", "Zn", "O", "Zn", "O", "Zn", "O", "Zn", "O", "Zn", "O", "Zn", "O", "Cd", "O", "Zn", "O", "Zn", "O", "Cd", "O", "Zn", "O", "Zn", "O", "Zn", "O", "Zn", "O", "Zn", "O", "Mg", "O", "Zn", "O", "Zn", "O", "Mg", "O", "Zn", "O", "Zn", "O", "Zn", "O", "Zn", "O", "Cd", "O", "Zn", "O", "Zn", "O", "Zn", "O", "Cd", "O", "Zn", "O", "Mg", "O", "Zn", "O", "Mg", "O", "Mg", "O", "Zn", "O", "Zn", "O", "Cd", "O", "Zn", "O", "Cd", "O"], "positions_A": [[0.051, 1.92, 1.333], [-0.013, 1.789, 3.496], [1.633, 0.941, 4.059], [1.77, 0.905, 0.505], [-0.013, 1.839, 6.662], [-0.007, 1.868, 8.644], [1.668, 0.943, 9.166], [1.633, 0.923, 6.029], [-1.622, 4.779, 1.286], [-1.756, 4.833, 3.25], [-0.041, 3.847, 4.102], [-0.0, 3.941, 0.558], [-1.687, 4.719, 6.667], [-1.669, 4.716, 8.622], [0.0, 3.791, 9.156], [-0.005, 3.769, 6.264], [3.229, 1.87, 1.407], [3.242, 1.887, 3.399], [4.873, 0.94, 4.013], [4.787, 0.907, 0.781], [3.274, 1.901, 6.569], [3.271, 1.908, 8.532], [4.87, 0.938, 9.168], [4.901, 0.924, 6.0], [1.619, 4.73, 1.35], [1.718, 4.792, 3.309], [3.273, 3.796, 3.938], [3.272, 3.77, 0.877], [1.682, 4.722, 6.65], [1.665, 4.716, 8.608], [3.27, 3.754, 9.239], [3.277, 3.781, 5.933], [-0.005, 1.867, 11.814], [-0.003, 1.765, 13.978], [1.656, 0.924, 14.505], [1.775, 0.893, 11.114], [-1.656, 4.734, 11.761], [-1.77, 4.804, 13.725], [-0.003, 3.842, 14.485], [0.0, 3.911, 11.13], [3.272, 1.885, 11.868], [3.275, 1.886, 13.862], [4.89, 0.929, 14.524], [4.767, 0.888, 11.116], [1.65, 4.734, 11.776], [1.767, 4.808, 13.744], [3.276, 3.784, 14.456], [3.269, 3.751, 11.208], [0.028, 1.854, 17.106], [0.129, 1.925, 19.09], [1.646, 0.941, 19.768], [1.641, 0.887, 16.473], [0.04, 1.91, 22.44], [0.021, 1.904, 24.404], [1.634, 0.946, 25.044], [1.651, 0.951, 21.752], [-1.647, 4.714, 17.153], [-1.557, 4.797, 19.105], [-0.017, 3.766, 19.727], [-0.028, 3.761, 16.65], [-1.587, 4.755, 22.45], [-1.618, 4.74, 24.417], [-0.001, 3.783, 25.037], [0.003, 3.781, 21.749], [3.257, 1.881, 17.034], [3.143, 1.826, 18.978], [4.907, 0.956, 19.811], [4.915, 0.917, 16.506], [3.246, 1.847, 22.528], [3.275, 1.89, 24.486], [4.934, 0.957, 25.034], [4.915, 0.949, 21.996], [1.651, 4.684, 17.083], [1.551, 4.644, 19.024], [3.287, 3.752, 19.903], [3.301, 3.779, 16.448], [1.584, 4.719, 22.505], [1.633, 4.73, 24.469], [3.288, 3.795, 24.968], [3.273, 3.777, 22.079], [0.039, 1.925, 27.634], [0.128, 1.967, 29.616], [1.669, 0.948, 30.207], [1.628, 0.937, 26.998], [-1.62, 4.735, 27.59], [-1.554, 4.805, 29.539], [-0.022, 3.819, 30.23], [-0.012, 3.787, 26.99], [3.274, 1.925, 27.507], [3.156, 1.856, 29.442], [4.898, 0.952, 30.271], [4.952, 0.97, 27.011], [1.658, 4.712, 27.522], [1.541, 4.647, 29.461], [3.285, 3.78, 30.357], [3.318, 3.815, 26.931]]}, "run_times": ["r²SCAN+rVV10 relaxation of a strained layer in VASP, 2 runs (32 atoms): 3,098 to 3,145 s each on 16 vCPUs (AMD EPYC).", "r²SCAN and HSE06 levels of a strained layer in VASP, 2 runs (32 atoms): 3,597 to 3,947 s each on 16 vCPUs (AMD EPYC, Intel Xeon).", "r²SCAN levels of a strained layer, without and with spin–orbit coupling, in VASP, 2 runs (32 atoms): 805 to 1,142 s each on 16 vCPUs (Intel Xeon).", "r²SCAN relaxation of the superlattice in VASP, 2 runs (96 atoms): 2,414 to 2,599 s each on 60 vCPUs (AMD EPYC)."]}